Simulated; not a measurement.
{"formula": "SrNi2Cu", "space_group": "R-3m", "property": "Bader charges", "method": {"name": "r²SCAN, with Bader's analysis of the density", "program": "our DFT code", "known_error": "In our tests on over 100 crystals, our DFT code's and VASP's mean charges of an element differed by 0.01 e in the median, and by about 0.3 e at most, in perchlorates, where our DFT code's match a calculation with all the electrons."}, "notes": ["A Bader charge is not an oxidation state: in a salt it's usually smaller, and in an alloy it also counts how the atoms share the space.", "Our own script averages the atoms' charges, and gives any maximum of the density on a bond between two like atoms of a non-metal or metalloid to those atoms.", "Electrons between the atoms, as in an electride, count as an atom's unless the density has a maximum there."], "caution": "The crystal's structure or ground state is in some doubt; see the notes after the results.", "structure": {"cell": {"a": 4.101, "c": 15.304}, "sites": [["Sr", "3a", 0, 0, 0], ["Ni", "6c", 0, 0, 0.1823], ["Cu", "3b", 0, 0, 0.5]], "relaxed_in": "r²SCAN", "starting_structure": "a calculated one from the Alexandria database"}, "values": {"mean_charges_e": {"Sr": 1.33, "Ni": -0.48, "Cu": -0.37}, "mean_basin_volumes_Å3": {"Sr": 20.6, "Ni": 17.7, "Cu": 18.3}}, "ground_state": {"method": "r²SCAN", "program": "our DFT code", "energy_above_hull_meV_per_atom": 25, "magnetic_order": "ferromagnetic", "kind_of_order_is_decided_in_this_method": false}, "notes_on_the_results": {"notes": ["The remaining notes are on the crystal's structure and ground state.", "Another structure of this formula, one from Alexandria in space group R3m, lies 10 meV per atom below the crystal.", "The magnetic order is undecided, since the lowest states are too close to rank with confidence. DFT often gives a metal weak moments that the real one lacks, so this one's may not be real."]}, "run_times": {"this_property": ["Our DFT code, r²SCAN single point with Bader charges (4 atoms, 4,000 k-points, spin-polarised): 68 s on 16 vCPUs (Intel Xeon)."]}}